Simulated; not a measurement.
{"reaction": "HfEt(OMe)3 → HfEt(OMe)2 + OMe", "what": "Loss of OMe from ethyltrimethoxohafnium as a radical, in the gas", "ligands": {"Et": "ethyl", "OMe": "methoxo"}, "about": "Each species is calculated as one uncharged molecule in vacuum, in its lowest form found, whatever its form in a real solid, liquid or vapour. Molecules are chosen to fill series, and some have never been made.", "series": ["Loss of OMe from MEt(OMe)3 as a radical, in the gas", "Loss of X from HfEtX3 as a radical, in the gas", "Loss of OMe from Hf(OMe)3Z as a radical, in the gas"], "method": {"program": "The DFT code, in Gaussian basis sets, with all electrons and scalar relativity (X2C).", "structures": "Shapes, conformers and spins were searched with the learned potential OrbMol-v2. The lowest few of each spin were then relaxed in PBE0-D3(BJ), which also gave the harmonic vibrations. That used x2c-TZVPPall on C and H, and the energies' basis on other atoms.", "energies": "Single points on those structures, each with a search for lower electronic states, in x2c-TZVPPall (quadruple zeta from K on) with added diffuse functions, and with no counterpoise correction. Open shells are unrestricted, and so is a singlet where that lowers it. Each species has the spin that is lowest in ωB97M-V, which is the main method. ωB97M(2) is a double hybrid. Its second-order term can fail badly for a partly filled d shell, above all in the first row.", "CCSD(T)": "On restricted Hartree–Fock orbitals, in x2c-TZVPPall, plus MP2's change on going to x2c-QZVPPall with added diffuse functions. Hf to Hg instead have cc-pwCVTZ-PP and cc-pwCVQZ-PP, with core potentials. The valence is correlated, with any shells just under it, and the rest is frozen. It isn't extrapolated to a complete basis.", "thermal_terms": "An ideal gas at 1 bar, of rigid rotors with PBE0-D3(BJ)'s unscaled harmonic vibrations. The entropy of modes under about 100 cm⁻¹ is damped by Grimme's formula. Only one conformer counts, so entropies and free energies of floppy molecules are rough. All the methods share these terms, and the spin–orbit shift.", "charges_and_bond_orders": "Intrinsic charges and spin populations come from the DFT code's own form of intrinsic atomic orbitals, and bond orders are Wiberg–Mayer indices in similar orbitals.", "spin_orbit_coupling": "Its shift is that of self-consistent two-component PBE0, in a triple-zeta basis with spin–orbit core potentials on heavy atoms. A light degenerate radical has its first-order lowering instead, and a free F, Cl or Br atom has its hydride's shift plus that lowering (an atom's from the DFT code's built-in PBE atom)."}, "check_against_measurements": "This reaction counts as unchecked, as the check had too few cases like it. On 30 measured transition metals' bond enthalpies (nearly all to F, Cl or methyl, and none of them to Zr or Hf), ωB97M-V is off by a mean of 18 kJ/mol (4.8%), and passes the marks that were set beforehand.", "check_of_the_search": "Of 139 random reactions that were searched again, with 2.5 times the effort and other random starts, 0 of 263 species and 2 of 32 saddles came out over 4 kJ/mol lower. The largest fall in a barrier was 41 kJ/mol (13%). The reaction enthalpies moved by a mean of 0.1 kJ/mol (0.04%). That leaves out 1 whose repeat hadn't ended.", "products_less_reactants": {"enthalpy_at_298_K_kJ_per_mol": {"ωB97M-V": 511.3, "PBE0-D3(BJ)": 490.7, "r²SCAN-D4": 489.1, "ωB97M(2)": 516.1, "CCSD(T)": 527.3}, "agreement": "The 5 values agree on its sign. They span 38 kJ/mol, or 7% of ωB97M-V's.", "its_parts_kJ_per_mol": {"ωB97M-V electronic energy": 526.8, "spin–orbit shift": -1.3, "PBE0-D3(BJ) zero-point energy": -15.7, "heating to 298 K": 1.5}, "PBE0-D3(BJ)_entropy_at_298_K_J_per_mol_K": 182, "ωB97M-V_Gibbs_energy_at_1_bar_kJ_per_mol": {"298 K": 457, "500 K": 417, "700 K": 378}, "D3(BJ)_dispersion's_part_of_PBE0's_value_kJ_per_mol": 8.3}, "the_broken_bond_in_PBE0-D3(BJ)": {"ligand": "OMe", "distances_Å": {"Hf–O": 1.911}, "bond_order": 1.01, "relaxed_force_constant_N_per_m": 406, "ligand's_intrinsic_charge_e": -0.37, "ligand's_Bader_charge_e": -0.66, "electronic_energy_to_part_the_unrelaxed_fragments_kJ_per_mol": 525, "their_relaxation_afterwards_kJ_per_mol": {"the rest": -15, "the ligand": -4}}, "ceilings_on_the_rate": {"method": "A rough ceiling, as no path was searched: the equilibrium constant, times the rate at which the two products would rejoin if every collision of hard spheres 5 Å across did so, and at most kT/h. A barrier to rejoining, a change of spin or the need to line up makes the real rate lower, perhaps by powers of ten. It's the forward rate alone, in the high-pressure limit, so a small molecule at a reactor's pressure can be far slower, and a surface far faster. The rates aren't checked against measurements, and an error of 10 kJ/mol changes one 8-fold at 300 °C. The methods share their entropies, whose error can be tenfold too, and isn't in the spread.", "200 °C": {"log10_of_the_rate_per_s": {"ωB97M-V": -36.8, "PBE0-D3(BJ)": -34.5, "r²SCAN-D4": -34.4, "ωB97M(2)": -37.3, "CCSD(T)": -38.6}, "spread_across_methods_in_powers_of_ten": 4.2, "in_ωB97M-V": {"set_by": "the products' parting", "ΔH_kJ_per_mol": 510, "log10_of_the_prefactor_of_exp(−ΔH/RT)_per_s": 19.5}}, "300 °C": {"log10_of_the_rate_per_s": {"ωB97M-V": -26.9, "PBE0-D3(BJ)": -25.0, "r²SCAN-D4": -24.9, "ωB97M(2)": -27.3, "CCSD(T)": -28.4}, "spread_across_methods_in_powers_of_ten": 3.5, "in_ωB97M-V": {"set_by": "the products' parting", "ΔH_kJ_per_mol": 509, "log10_of_the_prefactor_of_exp(−ΔH/RT)_per_s": 19.5}}, "400 °C": {"log10_of_the_rate_per_s": {"ωB97M-V": -19.9, "PBE0-D3(BJ)": -18.3, "r²SCAN-D4": -18.2, "ωB97M(2)": -20.3, "CCSD(T)": -21.2}, "spread_across_methods_in_powers_of_ten": 3.0, "in_ωB97M-V": {"set_by": "the products' parting", "ΔH_kJ_per_mol": 508, "log10_of_the_prefactor_of_exp(−ΔH/RT)_per_s": 19.5}}}, "species": [{"species": "HfEt(OMe)3", "name": "ethyltrimethoxohafnium", "formula": "C5H14HfO3", "spin": "singlet", "starts_relaxed": {"by the learned potential": 32, "by DFT, until clearly higher": 1}, "in_PBE0-D3(BJ)": {"bonds_to_the_centre": [{"ligand": "Et", "count": 1, "distances_Å": {"Hf–C": 2.224}, "bond_order": 0.82, "relaxed_force_constant_N_per_m": 186, "ligand's_intrinsic_charge_e": -0.41}, {"ligand": "OMe", "count": 3, "distances_Å": {"Hf–O": 1.911}, "bond_order": 1.01, "relaxed_force_constant_N_per_m": 406, "ligand's_intrinsic_charge_e": -0.37}], "angles_degrees": {"C–Hf–O": [104, 105], "O–Hf–O": [114]}, "centre's_charge_e": {"intrinsic": 1.52, "Bader": 2.55}, "dipole_moment_D": 1.77, "highest_filled_level_eV": -6.57, "orbital_gap_eV": 6.24, "zero_point_energy_kJ_per_mol": 492.3, "entropy_at_298_K_J_per_mol_K": 548, "strongest_harmonic_infrared_bands_[cm⁻¹,km/mol]": [[499, 83], [1224, 1318], [1269, 150], [3006, 403], [3074, 256]], "atoms_Å": "Hf 0.000 0.000 0.000; C 2.296 -1.304 -1.745; C 2.094 -0.645 -0.380; H 1.673 -2.195 -1.858; H 2.031 -0.626 -2.561; H 3.332 -1.616 -1.916; H 2.753 0.228 -0.281; H 2.397 -1.333 0.420; C -0.094 1.432 2.964; O 0.027 0.814 1.729; H 0.804 1.262 3.566; H -0.954 1.039 3.516; H -0.227 2.513 2.849; C -0.779 2.104 -2.412; O -0.387 1.218 -1.421; H -1.734 1.800 -2.854; H -0.895 3.115 -2.009; H -0.031 2.140 -3.211; C -1.855 -2.720 -0.115; O -1.020 -1.614 -0.078; H -1.267 -3.642 -0.158; H -2.504 -2.690 -0.997; H -2.490 -2.762 0.776"}}, {"species": "HfEt(OMe)2", "name": "ethyldimethoxohafnium", "formula": "C4H11HfO2", "spin": "doublet", "⟨S²⟩_in_ωB97M-V": 0.751, "starts_relaxed": {"by the learned potential": 32, "by DFT, until clearly higher": 2}, "in_PBE0-D3(BJ)": {"bonds_to_the_centre": [{"ligand": "Et", "count": 1, "distances_Å": {"Hf–C": 2.211}, "bond_order": 0.81, "relaxed_force_constant_N_per_m": 168, "ligand's_intrinsic_charge_e": -0.43}, {"ligand": "OMe", "count": 2, "distances_Å": {"Hf–O": 1.905}, "bond_order": 1.05, "relaxed_force_constant_N_per_m": 399, "ligand's_intrinsic_charge_e": -0.35}], "angles_degrees": {"C–Hf–O": [113, 114], "O–Hf–O": [127]}, "centre's_charge_e": {"intrinsic": 1.14, "Bader": 1.95}, "centre's_intrinsic_spin_population": 1.01, "dipole_moment_D": 1.7, "highest_filled_level_eV": -4.47, "orbital_gap_eV": 3.18, "zero_point_energy_kJ_per_mol": 381.1, "entropy_at_298_K_J_per_mol_K": 496, "strongest_harmonic_infrared_bands_[cm⁻¹,km/mol]": [[506, 72], [1215, 648], [1248, 248], [3016, 289], [3083, 162]], "atoms_Å": "Hf 0.000 0.000 0.000; C -2.093 2.406 0.625; C -0.620 2.090 0.369; H -2.697 2.227 -0.267; H -2.259 3.447 0.922; H -2.511 1.779 1.418; H -0.025 2.321 1.274; H -0.211 2.749 -0.407; C 2.714 -0.381 -1.806; O 1.632 -0.123 -0.975; H 2.941 -1.451 -1.834; H 2.504 -0.047 -2.827; H 3.602 0.149 -1.449; C -2.371 -2.266 -0.142; O -1.426 -1.262 0.021; H -3.059 -2.281 0.708; H -2.956 -2.101 -1.052; H -1.893 -3.248 -0.214"}}, {"species": "OMe", "name": "methoxyl radical", "formula": "CH3O", "smiles": "C[O]", "spin": "doublet", "⟨S²⟩_in_ωB97M-V": 0.754}], "run_times": ["search over shapes, conformers and spins, with the learned potential OrbMol-v2, 3 runs (5 to 23 atoms): 16 to 128 s each on 4 vCPUs (AMD EPYC).", "PBE0-D3(BJ) relaxations and vibrations, in the DFT code, 2 runs (18 to 23 atoms): 379 to 779 s each on 8 vCPUs (AMD EPYC).", "single points in four functionals, with PBE0's charges and bond orders, in the DFT code, 2 runs (18 to 23 atoms): 207 to 297 s each on 8 vCPUs (AMD EPYC).", "PBE0-D3(BJ) relaxations and vibrations, in the DFT code (5 atoms): 26 s on 4 vCPUs (AMD EPYC).", "single points in four functionals, with PBE0's charges and bond orders, in the DFT code (5 atoms): 17 s on 4 vCPUs (AMD EPYC).", "PBE0 single points without and with spin–orbit coupling, in the DFT code, 2 runs (18 to 23 atoms): 26 to 80 s each on 8 vCPUs (AMD EPYC).", "CCSD(T) in a triple-zeta basis, and MP2 in a quadruple-zeta one, in the DFT code (23 atoms): 27 s on one H200.", "CCSD(T) in a triple-zeta basis, and MP2 in a quadruple-zeta one, in the DFT code (18 atoms): 1,766 s on 32 vCPUs (Intel Xeon).", "PBE0 single points without and with spin–orbit coupling, in the DFT code (5 atoms): 7 s on 4 vCPUs (AMD EPYC).", "CCSD(T) in a triple-zeta basis, and MP2 in a quadruple-zeta one, in the DFT code (5 atoms): 16 s on 4 vCPUs (AMD EPYC).", "PBE0-D3(BJ) single points of the two unrelaxed fragments, in the DFT code (18 atoms): 22 s on 8 vCPUs (AMD EPYC)."]}